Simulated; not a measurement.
{"formula": "Ba2Be2PuO6", "space_group": "R-3m", "property": "effective masses", "method": {"name": "r²SCAN without spin–orbit coupling or phonons, as the bare bands' conductivity masses, averaged over each edge's carriers at 300 K", "program": "The DFT code and BoltzTraP2 26.3.1"}, "notes": ["A carrier's mass is the harmonic mean over directions.", "The distance to the next band is the least at one k-point, among the states within 0.1 eV of the edge.", "A density-of-states mass is that of one band with both spins which would hold as many carriers.", "The moments are held in their order, which a real crystal may have lost at 300 K. Another order, even of nearly the same energy, can halve or double a heavy mass.", "In reality an actinide's 5f bands are much changed by spin–orbit coupling and by correlation, which are left out, so the figures for any edge that is made of them are only a rough guide.", "Coordinates of k are in the reciprocal axes of the conventional cell.", "The remaining notes are on the crystal's structure and ground state.", "A partly filled 5f shell has several states in r²SCAN, and a calculation can end in one that is up to 0.1 eV per atom above the lowest, with another gap and another ranking of the magnetic orders.", "r²SCAN puts the filled 5f levels of plutonium too high and the empty ones too low, so the real gap may be much wider than r²SCAN's, as it was by 1.5 to 2 eV in our tests of three dioxides.", "r²SCAN can choose the wrong magnetic order, or give one to a crystal that really has none."], "caution": "Some of these results are doubtful; see the notes after them.", "values": {"electron_mass_mₑ": 7.1, "electron_masses_by_direction_mₑ": {"in the ab plane": 8.3, "along c": 5.5}, "electron_density_of_states_mass_mₑ": 4.0, "effective_density_of_conduction_states_at_300_K_per_cm3": 2e+20, "conduction_bottom_at": "zone-boundary point k = (0, 0, 1.5)", "distance_to_the_next_conduction_band_of_its_spin_eV": 0.64, "distance_to_the_conduction_bottom_of_the_other_spin_eV": 1.07, "hole_mass_mₑ": 7.7, "hole_masses_by_direction_mₑ": {"in the ab plane": 7.5, "along c": 8.1}, "hole_density_of_states_mass_mₑ": 13, "effective_density_of_valence_states_at_300_K_per_cm3": 1.1e+21, "valence_top_at": "zone-boundary point k = (0.5, 0, 0.5)", "distance_to_the_next_valence_band_of_its_spin_eV": 0.08, "distance_to_the_valence_top_of_the_other_spin_eV": 1.52}, "structure": {"cell": {"a": 5.631, "c": 17.378}, "sites": [["Ba", "6c", 0, 0, 0.2159], ["Be", "6c", 0, 0, 0.417], ["Pu", "3a", 0, 0, 0], ["O", "18h", 0.1583, 0.8417, 0.5843]], "relaxed_in": "r²SCAN", "starting_structure": "a calculated one from the Alexandria database"}, "ground_state": {"method": "r²SCAN", "program": "dft", "energy_above_hull_meV_per_atom": 46, "magnetic_order": "ferromagnetic"}, "notes_on_the_results": {"notes": ["HSE06 puts the valence top at zone-boundary point k = (0, 0, 1.5), so the holes' masses may differ from these.", "The gap of these bands, 1.08 eV, is well under HSE06's, 3.10, so their edges may be other states than the real ones, or have other shapes.", "The remaining notes are on the crystal's structure and ground state.", "The ground state's moments on plutonium are the spins alone, without the orbital moments that spin–orbit coupling brings. The real moments on plutonium, and their order, may be quite different, or they may vanish."], "on_the_method": {"known_error": "We have no test on magnets or on bands as narrow as its electrons' and holes', whose masses depend strongly on the functional, and whose real carriers often hop as small polarons."}}, "run_times": {"this_property": ["r²SCAN single point with band energies, 4 runs (11 atoms, 400 k-points, spin-polarised): from 16 s (bands at 49 k-points) to 33 s (bands at 320 k-points) on 16 vCPUs (Intel Xeon), summing to 99 s.", "r²SCAN single point with band energies (11 atoms, 400 k-points, bands at 1 k-point, spin-polarised): 58 s on 4 vCPUs (Intel Xeon).", "BoltzTraP2, band interpolation and Boltzmann transport (11 atoms, 4 bands, 242 irreducible k-points): 3 s on 4 vCPUs (AMD EPYC).", "Together these used 30 vCPU-minutes."]}}